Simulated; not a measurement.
{"formula": "Zr2AsPS2", "space_group": "Imm2", "property": "core-level shift in X-ray photoemission", "of": {"line": "As 3d", "reference": "arsenic, in space group 166"}, "method": {"name": "r²SCAN without spin–orbit coupling, with a core electron lifted to the Fermi level on one atom in a supercell of 48 atoms, and the valence electrons relaxed (ΔSCF). Our own script subtracts the reference crystal's result", "program": "VASP 6.6.1", "known_error": "In our tests on 43 lines of metals it missed the measured shifts by 0.3 eV on average, and Pd's and Pt's in intermetallics were about 0.6 too high."}, "notes": ["A positive shift is a higher binding energy than the reference's. The initial-state part is from the level's depth in the ground state, and the screening part is positive where the hole is screened less well than in the reference. Satellites, vibrations and surfaces are left out.", "The level's depth is from the crystal's own cell, and the screening part from two runs of the supercell with the same settings, with the hole and without. There the hole's atom is a species of its own, and the others may have softer PAW files.", "The reference was calculated at its measured structure."], "caution": "Some of these results are doubtful; see the notes after them.", "values": {"binding_energy_from_the_fermi_level_eV": 40.16, "binding_energy_shift_eV": -1.54, "initial_state_part_eV": -1.5, "screening_part_eV": -0.04, "counted_from": "the Fermi level", "reference_counted_from": "the Fermi level"}, "structure": {"cell": {"a": 3.608, "b": 12.44, "c": 5.01}, "sites": [["Zr", "4d", 0, 0.3637, 0], ["As", "2a", 0, 0, 0.2185], ["P", "2a", 0, 0, 0.7526], ["S", "4d", 0, 0.2874, 0.5009]], "relaxed_in": "r²SCAN", "starting_structure": "a calculated one from the Open Quantum Materials Database"}, "ground_state": {"method": "r²SCAN", "program": "our DFT code", "energy_above_hull_meV_per_atom": 1, "magnetic_order": "none"}, "notes_on_the_results": {"notes": ["In the supercell of the reference, arsenic, the hole raises the Fermi level by 0.2 eV, so these energies may all be too low by up to that much."]}, "run_times": {"this_property": ["VASP, r²SCAN ground state with its core levels, 2 runs: 33 s (2 atoms, 5,488 k-points) and 74 s (6 atoms, 800 k-points) on 16 vCPUs (AMD EPYC).", "VASP, r²SCAN ΔSCF core-level binding energy from a ground state and a core-hole run, 2 runs: 2.6 min (32 atoms, 28 k-points) and 6.4 min (48 atoms, 32 k-points) on 16 vCPUs (AMD EPYC).", "Together these used 2.9 vCPU-hours.", "Its runs, timed or not, include those on its reference."]}}